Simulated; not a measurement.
{"formula": "La2YMg6", "space_group": "P6/mmm", "property": "plasma frequency and Fermi velocity", "method": {"name": "r²SCAN", "program": "The DFT code and BoltzTraP2 26.3.1", "known_error": "In our tests on 28 metals, its plasma frequencies missed the measured ones by 13% in the median and were mostly too high, most of all in the magnets Fe and FeSn, at 1.7 and 2.6 times the measured."}, "notes": ["BoltzTraP2 interpolated the bands from 196 irreducible k-points. The sums over the Fermi surface are at 300 K, without spin–orbit coupling. The plasma frequency is Drude's, unscreened. All electrons are taken to have one mean free path λ, which isn't calculated. Correlations that make electrons heavier are left out."], "structure": {"cell": {"a": 9.245, "c": 3.375}, "sites": [["La", "2c", "1/3", "2/3", 0], ["Y", "1a", 0, 0, 0], ["Mg", "6k", 0.3276, 0, 0.5]], "relaxed_in": "r²SCAN", "starting_structure": "a calculated one from the Alexandria database"}, "values": {"plasma_frequency_eV": 3.42, "rms_fermi_velocity_1e5_m_per_s": 3.97, "resistivity_times_mean_free_path_1e-16_ohm_m2": 17.7, "lowest_plasma_frequency_eV": 2.76, "highest_plasma_frequency_eV": 4.45, "resistivity_times_mean_free_path_along_best_axis_1e-16_ohm_m2": 10.7, "resistivity_times_mean_free_path_along_worst_axis_1e-16_ohm_m2": 26.1}, "ground_state": {"method": "r²SCAN", "program": "dft", "energy_above_hull_meV_per_atom": 41, "magnetic_order": "none"}, "notes_on_the_results": {"notes": ["The plasma frequency is 2.76 eV in the ab plane and 4.45 along c, with a root mean square of 3.42. On their own k-mesh, these sums have 0.79 states per eV and atom at the Fermi level.", "The resistivity times λ is 26.1 × 10⁻¹⁶ Ω m² in the ab plane and 10.7 along c, with a harmonic mean of 17.7."]}, "run_times": {"this_property": ["r²SCAN single point with band energies (9 atoms, 300 k-points, bands at 40 k-points): 15 s on 4 vCPUs (AMD EPYC).", "r²SCAN single point with band energies, 4 runs (9 atoms, 300 k-points): from 8 s (bands at 80 k-points) to 18 s (bands at 320 k-points) on 16 vCPUs (AMD EPYC), summing to 48 s.", "BoltzTraP2, band interpolation and Boltzmann transport, 3 runs (9 atoms, 10 bands): from 4 s (40 irreducible k-points) to 5 s (196 irreducible k-points) on 4 vCPUs (AMD EPYC), summing to 13 s.", "Together these used 15 vCPU-minutes."]}}